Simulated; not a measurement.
{"film": "amorphous In–Ga–Zn oxide (In:Ga:Zn = 2:3:1)", "defect": "one added H", "method": "Plane-wave PAW DFT in VASP 6.6.1, with the potentials In_d, Ga_d_GW, Zn, O and H, at 450 eV, in a periodic amorphous cell of about 72 metal atoms, made self-consistent at the one k-point (¼, ¼, ¼). Each run begins with a rough one in PBEsol, which in a charged cell gives a BRMIX warning, as it starts from neutral atoms. Every run is a single point at a structure that r²SCAN relaxed in our DFT code, in a cell that a learned potential had quenched. A defect's structure is a minimum from a search about one site. It needn't be the lowest there, nor its charge the stable one. The cell has one defect for about 100 O, and a uniform background cancels any charge. Its O are matched to the perfect film's by the least movement, which also names any vacant site, and a distance from the defect is from the nearest of that site and its H. r²SCAN and LAK are meta-GGAs, and HSE06 is a screened hybrid. A quadrupole coupling, as NMR sees it, is C_Q = eQV_zz/h, where V_zz is the largest principal value in size of the electric field gradient at the nucleus, with the atoms at rest and no spin. η is that tensor's asymmetry, from 0 to 1, and near 1 the sign of C_Q means little. Q is 2.85783 for ²H, −25.58 for ¹⁷O, 772 for ¹¹⁵In, 107 for ⁷¹Ga and 122 for ⁶⁷Zn, in mb (Pyykkö, Mol. Phys. 116, 1328, 2018), the last good to 8%. The cores are frozen, so their polarisation is left out. The atoms described are any H, any hydroxyl's O, the nearest metal to any H on metal and, where electrons are trapped, the nearby metal or pair of metals whose spheres gain most s electrons in r²SCAN. Beside an H, those must also match the metals that hold the electrons in our DFT code. If that leaves no O or no metal, the most changed one is added, which is that within 4 Å whose 1s level the defect moves most, up or down. In, Ga and Zn count as bonded to O within 2.65, 2.35 and 2.5 Å, and to H within 2.45, 2.2 and 2.25, and H to O within 1.3.", "film's_making": "The film is modelled by 8 cubic, periodic and stoichiometric cells of 174 atoms, with no surface and no hydrogen of their own. A learned potential cooled each from a melt, at 10 K/ps from 1,900 to 700 K, at no pressure. r²SCAN relaxed the cells to zero pressure, though a cube keeps a shear stress of about 1 GPa, and aged them: it put a vacancy (neutral, and +2) or a proton at each O, or a hydride beside each metal atom, relaxed, undid that and relaxed again, and kept any form that was over 0.04 eV lower with no O–O or metal–metal bond. A wider search can still find lower ones. A sputtered or ALD film isn't made so, and its structure may differ.", "known_errors": "Against PySCF's r²SCAN with all electrons in 11 small molecules, the gradients at In, Ga and Zn were on average 10 to 12% too small with the usual potentials, and 2 to 4% with semicore ones, which free the next s and p shells. With either they were about 4% too small at O, and 3% too large at H. In four cells of amorphous InGaZnO₄, semicore potentials raised In's by 10%, Ga's by 9% and Zn's by 4%. No value here is corrected for that. In five defects' cells with the usual potentials, a cutoff of 600 eV or four k-points moved an element's in r²SCAN by under 1% on average. No larger cell was tried, and no second code has repeated a film.", "lab_check": "Against seven measured couplings of Zn, Ga and O in crystalline oxides and hydroxides, r²SCAN's median miss was 20%, which misses our bar of 15%, LAK's 20% and HSE06's 18%. r²SCAN's were 20 to 26% too small at three Ga, 43% at the one Zn, and up to 17% too large at three O. With semicore potentials, which we tried afterwards, its median miss was 18%. We found none at In or H, or in a film.", "series": "Quadrupole couplings: added H atoms in amorphous In–Ga–Zn oxide (In:Ga:Zn = 2:3:1)", "cell": {"name": "cell 8, site 137", "atoms_with_no_defect": "In24 Ga36 Zn12 O102", "side_Å": 12.92, "film's_density_g/cm³": 5.81}, "charge": "−1", "hydrogen_is": "H on metal", "atoms_within_4_Å_of_the_defect_or_described_below,_by_their_numbers_in_this_cell,_xyz_in_Å": "H 174: 0.00 0.00 0.00; Ga 26: 1.44 0.08 0.84; In 15: -0.34 -0.90 -1.61; O 108: 1.12 1.97 0.67; O 136: -1.51 1.07 1.58; O 149: 0.51 -2.40 -0.35; O 137: 0.69 -1.17 2.23; O 133: 2.49 -0.36 -0.75; Ga 51: -2.72 0.36 0.35; O 126: -0.34 0.94 -2.59; O 94: -2.41 -0.78 -1.16; O 78: -1.92 -1.60 1.62; Ga 44: -0.47 2.63 1.37; Ga 55: -0.37 -2.65 1.41; Zn 71: 1.38 1.87 -2.31; In 4: -1.12 -0.23 3.17; O 112: 3.08 0.02 1.78; In 22: 2.65 -2.45 -0.88; O 135: -3.19 1.94 -0.58; O 95: 0.40 -1.73 -3.44", "about_this_form": ["This form came from a search for H on metal, which usually isn't the lowest at this charge: in r²SCAN a hydroxyl beside a metal–metal bond is often lower."], "nuclei": [{"nucleus": "²H of atom 174", "is": "an H on metal", "neighbours_(and_how_many_O_each_metal_has)": "Ga at 1.67 Å (4 O), In at 1.88 Å (4 O); nearest O at 2.36 and 2.43 Å", "C_Q_MHz": {"r²SCAN": 0.069, "LAK": 0.072, "HSE06": 0.072}, "η": {"r²SCAN": 0.33, "LAK": 0.33, "HSE06": 0.32}}, {"nucleus": "¹⁷O of atom 149", "is": "the most changed O within 4 Å", "neighbours_(and_how_many_O_each_metal_has)": "Ga at 1.99 Å (5 O), Ga at 2.04 Å (5 O), In at 2.13 Å (4 O), In at 2.20 Å (6 O)", "from_the_defect_Å": 2.48, "in_the_perfect_film": "Ga at 2.01 Å (5 O), Ga at 2.03 Å (5 O), In at 2.10 Å (5 O), In at 2.39 Å (6 O)", "moved_from_there_Å": 0.9, "in_the_perfect_film_in_r²SCAN": {"C_Q_MHz": 2.15, "η": 0.92}, "C_Q_MHz": {"r²SCAN": 2.18, "LAK": 2.11, "HSE06": 2.2}, "η": {"r²SCAN": 0.78, "LAK": 0.81, "HSE06": 0.78}}, {"nucleus": "⁷¹Ga of atom 26", "is": "the nearest metal to an H on metal", "neighbours": "O at 1.89, 1.92, 1.96 and 2.01 Å; H at 1.67 Å; nearest metal In at 3.13 Å", "from_the_defect_Å": 1.67, "in_the_perfect_film": "O at 1.89, 1.90, 2.00, 2.01 and 2.06 Å; nearest metal In at 3.07 Å", "moved_from_there_Å": 0.15, "in_the_perfect_film_in_r²SCAN": {"C_Q_MHz": -7.1, "η": 0.98}, "C_Q_MHz": {"r²SCAN": -21.4, "LAK": -21.7, "HSE06": -21.8}, "η": {"r²SCAN": 0.36, "LAK": 0.36, "HSE06": 0.37}}], "other_atoms_within_4_Å": {"columns": "the atom (and its neighbours), its distance from the defect in Å, C_Q in MHz in the perfect film in r²SCAN, the same here in r²SCAN, LAK and HSE06, and η here in r²SCAN", "rows": ["In 15 (4 O and 1 H, was 5 O) 1.88 167 239 237 248 0.25", "O 108 (Ga3) 2.36 4.82 5.24 4.92 5.47 0.21", "O 136 (InGa2) 2.43 5.81 6.48 6.14 6.65 0.39", "O 137 (In2Ga2) 2.61 1.76 2.04 2.00 2.07 0.73", "O 133 (In2Ga) 2.62 3.46 3.30 3.07 3.46 0.37", "Ga 51 (4 O) 2.77 -11.2 -11.7 -11.9 -12.1 0.69", "O 126 (In3Zn) 2.78 3.09 2.97 2.78 3.05 0.85", "O 94 (InGa2Zn) 2.79 3.65 3.45 3.27 3.58 0.56", "O 78 (InGa2) 2.98 4.01 -3.41 -3.31 -3.53 0.96", "Ga 44 (4 O, was 5 O) 3.00 25.9 31.4 31.4 32.3 0.36", "Ga 55 (5 O) 3.02 -19.8 -16.6 -16.6 -17.2 0.85", "Zn 71 (4 O) 3.28 -19.8 20.0 20.3 -20.7 0.96", "In 4 (5 O) 3.37 335 320 315 335 0.28", "O 112 (In2Ga2) 3.56 3.54 3.21 3.02 3.34 0.48", "In 22 (6 O) 3.71 -252 -168 -167 -178 0.24", "O 135 (InGa2) 3.78 4.75 4.78 4.55 4.93 0.58", "O 95 (In2Zn2) 3.87 -2.27 -2.87 -2.78 -2.95 0.21"]}, "run_times": ["r²SCAN ground state, with core levels and field gradients, in VASP, 2 runs (174 to 175 atoms): 685 to 871 s each on 16 vCPUs (AMD EPYC, Intel Xeon).", "LAK ground state, with core levels and field gradients, in VASP (175 atoms): 860 s on 16 vCPUs (AMD EPYC).", "HSE06 ground state, with core levels and field gradients, in VASP (175 atoms): 3,510 s on 16 vCPUs (AMD EPYC)."]}